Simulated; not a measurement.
{"formula": "RbFe2Se3", "space_group": "Cmcm", "property": "infrared spectrum", "method": {"name": "r²SCAN+rVV10, from the harmonic vibrations at Γ and the Born charges, with those charges from Berry phases, and with the electronic permittivity in HSE06", "program": "dft", "known_error": "In our tests of r²SCAN on 200 measured infrared and Raman lines of 41 crystals, half of the frequencies were within 1.6% and nine in ten within 7%, soft ones worst, but no intensity was compared with a measurement; none of those tests was on a magnet."}, "notes": ["In our tests HSE06's electronic permittivity was 5% below the measured one in MnO, and 7 to 25% below PBEsol+U's in four oxides.", "By symmetry, the optical modes are 5Ag + 6B1g + 3B2g + 4B3g, seen in Raman spectra alone; 4B1u + 5B2u + 4B3u, seen in infrared spectra alone; and 2Au, seen in neither.", "Only a few kinds of bond are examined in naming a mode's motion, so it may also stretch others.", "The magnetic order has less symmetry than the atoms, and the modes are averaged over its domains, so any splitting that it causes is left out.", "The lines are at their harmonic, transverse frequencies. Stability away from Γ wasn't calculated. Intensities are areas, averaged over directions and for a mole of the formula as it's written. A relative one has the largest as 100, and is null where symmetry forbids the line. Brackets give the direction of the field that is absorbed. Only the main shares of the kinetic energy are given.", "The remaining notes are on the crystal's structure and ground state.", "Without a U, the gap in r²SCAN+rVV10 of a compound with moments on an open d shell can be several times too narrow.", "r²SCAN+rVV10 can choose the wrong magnetic order, or give one to a crystal that really has none."], "values": {"infrared_active_lines": 13, "strongest_line_cm-1": 249, "its_intensity_km_per_mol": 324, "total_intensity_km_per_mol": 568, "highest_polar_longitudinal_frequency_cm-1": 316, "lines": [{"frequency_cm-1": 28, "symmetry": "B1g", "relative_intensity": null, "raman_active": true, "kinetic_energy": "Se 78%"}, {"frequency_cm-1": 54, "symmetry": "Ag", "relative_intensity": null, "raman_active": true, "kinetic_energy": "Rb 85%"}, {"frequency_cm-1": 58, "symmetry": "B2u (∥ b)", "relative_intensity": 7, "raman_active": false, "kinetic_energy": "Rb 69%, Se 21%"}, {"frequency_cm-1": 67, "symmetry": "B2u (∥ b)", "relative_intensity": 1, "raman_active": false, "kinetic_energy": "Se 86%"}, {"frequency_cm-1": 67, "symmetry": "B1g", "relative_intensity": null, "raman_active": true, "kinetic_energy": "Rb 89%"}, {"frequency_cm-1": 67, "symmetry": "B3g", "relative_intensity": null, "raman_active": true, "kinetic_energy": "Rb 98%"}, {"frequency_cm-1": 68, "symmetry": "B3u (∥ a)", "relative_intensity": 9, "raman_active": false, "kinetic_energy": "Rb 67%, Se 22%"}, {"frequency_cm-1": 71, "symmetry": "B1u (∥ c)", "relative_intensity": 5, "raman_active": false, "kinetic_energy": "Rb 66%, Se 19%"}, {"frequency_cm-1": 73, "symmetry": "B2g", "relative_intensity": null, "raman_active": true, "kinetic_energy": "Se 73%, Fe 27%"}, {"frequency_cm-1": 85, "symmetry": "Ag", "relative_intensity": null, "raman_active": true, "kinetic_energy": "Se 83%, Rb 15%"}, {"frequency_cm-1": 85, "symmetry": "B1u (∥ c)", "relative_intensity": 0, "raman_active": false, "kinetic_energy": "Se 51%, Fe 34%"}, {"frequency_cm-1": 87, "symmetry": "B3u (∥ a)", "relative_intensity": 1, "raman_active": false, "kinetic_energy": "Se 84%"}, {"frequency_cm-1": 92, "symmetry": "B1g", "relative_intensity": null, "raman_active": true, "kinetic_energy": "Se 77%, Fe 22%"}, {"frequency_cm-1": 107, "symmetry": "Ag", "relative_intensity": null, "raman_active": true, "kinetic_energy": "Se 70%, Fe 30%"}, {"frequency_cm-1": 108, "symmetry": "B3g", "relative_intensity": null, "raman_active": true, "kinetic_energy": "Se 71%, Fe 28%"}, {"frequency_cm-1": 117, "symmetry": "Au", "relative_intensity": null, "raman_active": false, "kinetic_energy": "Se 63%, Fe 37%"}, {"frequency_cm-1": 140, "symmetry": "B1g", "relative_intensity": null, "raman_active": true, "kinetic_energy": "Se 77%, Fe 23%"}, {"frequency_cm-1": 145, "symmetry": "B2u (∥ b)", "relative_intensity": 0, "raman_active": false, "kinetic_energy": "Se 73%, Fe 27%"}, {"frequency_cm-1": 177, "symmetry": "B3g", "relative_intensity": null, "raman_active": true, "kinetic_energy": "Se 99%"}, {"frequency_cm-1": 182, "symmetry": "B3u (∥ a)", "relative_intensity": 5, "raman_active": false, "kinetic_energy": "Se 95%"}, {"frequency_cm-1": 199, "symmetry": "B2g", "relative_intensity": null, "raman_active": true, "kinetic_energy": "Fe 100%", "motion": "stretches Fe–Se"}, {"frequency_cm-1": 201, "symmetry": "Ag", "relative_intensity": null, "raman_active": true, "kinetic_energy": "Se 98%", "motion": "stretches Fe–Se"}, {"frequency_cm-1": 223, "symmetry": "Au", "relative_intensity": null, "raman_active": false, "kinetic_energy": "Fe 63%, Se 37%", "motion": "stretches Fe–Se"}, {"frequency_cm-1": 229, "symmetry": "B1u (∥ c)", "relative_intensity": 5, "raman_active": false, "kinetic_energy": "Fe 57%, Se 43%", "motion": "stretches Fe–Se"}, {"frequency_cm-1": 249, "symmetry": "B1u (∥ c)", "relative_intensity": 100, "raman_active": false, "kinetic_energy": "Fe 69%, Se 31%", "motion": "stretches Fe–Se"}, {"frequency_cm-1": 250, "symmetry": "B3g", "relative_intensity": null, "raman_active": true, "kinetic_energy": "Fe 72%, Se 28%", "motion": "stretches Fe–Se"}, {"frequency_cm-1": 256, "symmetry": "B1g", "relative_intensity": null, "raman_active": true, "kinetic_energy": "Fe 72%, Se 28%", "motion": "stretches Fe–Se"}, {"frequency_cm-1": 260, "symmetry": "B2g", "relative_intensity": null, "raman_active": true, "kinetic_energy": "Fe 73%, Se 27%", "motion": "stretches Fe–Se"}, {"frequency_cm-1": 270, "symmetry": "B3u (∥ a)", "relative_intensity": 23, "raman_active": false, "kinetic_energy": "Fe 56%, Se 44%", "motion": "stretches Fe–Se"}, {"frequency_cm-1": 280, "symmetry": "B2u (∥ b)", "relative_intensity": 3, "raman_active": false, "kinetic_energy": "Fe 66%, Se 34%", "motion": "stretches Fe–Se"}, {"frequency_cm-1": 296, "symmetry": "Ag", "relative_intensity": null, "raman_active": true, "kinetic_energy": "Fe 65%, Se 35%", "motion": "stretches Fe–Se"}, {"frequency_cm-1": 310, "symmetry": "B2u (∥ b)", "relative_intensity": 16, "raman_active": false, "kinetic_energy": "Fe 69%, Se 31%", "motion": "stretches Fe–Se"}, {"frequency_cm-1": 315, "symmetry": "B1g", "relative_intensity": null, "raman_active": true, "kinetic_energy": "Fe 71%, Se 29%", "motion": "stretches Fe–Se"}]}, "structure": {"cell": {"a": 9.405, "b": 11.617, "c": 5.692}, "sites": [["Rb", "4c", 0, 0.1645, 0.25], ["Fe", "8e", 0.357, 0, 0], ["Se", "4c", 0, 0.6246, 0.25], ["Se", "8g", 0.2207, 0.8846, 0.25]], "relaxed_in": "r²SCAN+rVV10", "starting_structure": "a calculated one from the Materials Project"}, "ground_state": {"method": "r²SCAN+rVV10", "program": "dft", "energy_above_hull_meV_per_atom": 0, "magnetic_order": "antiferromagnetic"}, "notes_on_the_results": {"notes": ["The Born charges, as means over directions and each element's atoms, are 1.40 for Rb, 1.20 for Fe and −1.27 for Se. A line's dipole needn't follow from the mean Born charges, since their principal values run from 0.45 to 2.47 for Fe and from −2.15 to −0.07 for Se."]}, "run_times": {"this_property": ["r²SCAN+rVV10 finite-difference Γ-point phonons with their ground state (24 atoms, 50 k-points, spin-polarised): 14 min on 16 vCPUs (AMD EPYC).", "r²SCAN+rVV10 single point with Berry-phase polarisation, 23 runs (24 atoms, 105 k-points, spin-polarised): 43 s to 2.5 min each on 16 vCPUs (AMD EPYC), summing to 49 min.", "HSE06 single point (24 atoms, 12 k-points, spin-polarised): 73 s on 16 vCPUs (AMD EPYC).", "HSE06 DFPT permittivity and Born charges with their ground state (24 atoms, 12 k-points, further k-points of its own for the field's response, spin-polarised): 18 min on 32 vCPUs (AMD EPYC).", "Together these used 27 vCPU-hours."]}}